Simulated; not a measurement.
{"material": "amorphous SnO₂", "defect": "F in place of O", "method": "These results are calculated by density functional theory, in the hybrid HSE06 unless a key names another functional. The film is modelled by 6 periodic cells, with no surface, which were chosen from 8 for a low energy and a wide gap. First the learned potential PET-MAD-S 1.6 quenched them from the melt at about 60 K/ps, with springs to keep hot anions from pairing. r²SCAN then aged each by keeping whichever of over 100 local disturbances lowered it, and r²SCAN+rVV10 relaxed it to zero stress. Plain r²SCAN then relaxed its atoms once more. Each site is a random O atom of a cell. The film only relaxes about the defect, and isn't melted or annealed with it, so an impurity that was there during growth may be bonded otherwise. Our plane-wave PAW DFT code relaxed each charge at fixed volume and spin, first in r²SCAN (500 eV) from distorted starts and from the neighbouring charges' structures, and then in HSE06 (450 eV) from the best of those, at the k-point (¼, ¼, ¼), with Γ too for the band edges. Spin–orbit coupling and zero-point motion are left out. Charged cells have Kumagai and Oba's correction, and vertical levels that of Gake et al., both in our own code, with the film's dielectric constants from perturbation theory in r²SCAN, at Γ in one to three of its cells.", "known_error": "In our tests, mostly on vacancies, H and main-group guests in oxides and nitrides, a site's thermodynamic level in HSE06 moved by 0.05 eV in VASP at the same structures (root mean square), by 0.2 in a cell four times as large, and by 0.2 with 60% more starts, which moved a mean of six sites by 0.1. Most hardly moved, and a few by 1 eV or more. Those starts moved HSE06's vertical levels by 0.4 eV, and formation energies in both HSE06 and r²SCAN by 0.2, apart from two sites in Si₃N₄. Where we compared them, HSE06's gaps of such cells lay from about 1.5 eV under measured ones (SiO₂ and AlN) to about 1 over (Nb₂O₅), so whether a level near an edge is in a real film's gap isn't settled.", "check_against_measurements": "In HSE06, eleven vertical levels in amorphous oxides were 0.9 eV from measured absorption, photoemission and detrapping energies (root mean square), which misses our bar of 0.6, though an absorption also has the attraction that these leave out. The error in a change was 1.2 eV, against 2.1 for predicting none. HSE06's thermodynamic levels in two silicate glasses failed against redox potentials in melts: under 80% of pairs were in order, and changes were worse than predicting none. A melt compensates each charge and these cells don't, and the errors follow the defect's charge, by about 1 eV for each unit.", "definitions": "A level is the Fermi level at which two relaxed charges are equal in energy, whatever barrier lies between them. A vertical level keeps the atoms of its first charge, and has no attraction between electron and hole. Each method's edges are its own highest filled and lowest empty levels of the same cell with nothing added. They can be tail states, and they and the film's own traps can lie on the miscoordinated atoms that a fast quench leaves. U is the level at which a charge gains an electron less that at which it loses one. It is given only at sites where every carrier is on or beside the defect, so its mean needn't be the difference of the mean levels. A carrier counts as spread if under about half of it lies in a sphere of 15 atoms' volume. So small a cell can't hold a shallow, hydrogen-like state. A state with no unpaired electron is spin-restricted. Each method has its own state of each charge, which is the lowest that it found, except that one with a spread carrier has to be 0.7 eV lower to count, and one with a carrier trapped elsewhere 0.5 eV. Charges that weren't tried can be lower, as the film itself can trap further carriers. A bond is any contact within 0.45 Å of the covalent radii's sum that no third atom bridges at over 80°. Formation energies have the Fermi level at the method's own valence edge, and exchange atoms with F₂ molecules and O₂ molecules. They leave out what the glass itself gained, where undoing the defect shows a gain. An atom's spin or share is that in its Voronoi cell.", "charges_tried": ["+1", "0", "−1"], "site": "1 of 6", "place_angstrom": [1.23, 9.69, 3.37], "bonds_of_the_O_that_was_there_in_r2scan": "Sn at 2.04, Sn at 2.06, Sn at 2.12 Å", "the_host_cells_atoms_by_number_of_bonds_in_r2scan": {"O": {"2": 5, "3": 62, "4": 3}, "Sn": {"5": 4, "6": 29, "7": 2}}, "structure_before_relaxing_made_from_the_r2scan_host": {"lattice_angstrom": [[10.602, -0.053, 0.239], [-0.054, 11.12, -0.264], [0.242, -0.263, 10.924]], "positions_angstrom": {"O1": [1.65, 2.74, 5.68], "O2": [2.66, 5.49, 4.96], "O3": [7.41, 0.37, 5.89], "O4": [7.92, 1.94, 10.71], "O5": [7.89, 7.02, 9.37], "O6": [4.14, 10.23, 9.63], "O7": [2.91, 3.25, 3.35], "O8": [1.44, 6.96, 2.18], "O9": [3.65, 5.37, 1.95], "O10": [7.03, 9.07, 6.51], "O11": [3.47, 8.07, 3.47], "O12": [10.65, 2.33, 10.8], "O13": [3.92, 4.09, 7.29], "O14": [6.04, 5.16, 8.95], "O15": [4.78, 7.56, 8.81], "O16": [5.11, 10.48, 3.61], "O17": [9.92, 7.52, 5.98], "O18": [1.2, 3.6, 8.35], "O19": [5.1, 0.08, 7.73], "O20": [2.6, 2.43, 0.7], "O21": [1.76, 8.04, 5.67], "O22": [6.8, 9.24, 9.36], "O23": [4.66, 9.25, 1.39], "O24": [6.0, 4.23, 0.2], "O25": [6.29, 0.24, 0.86], "O26": [10.28, 8.67, 0.26], "O27": [3.11, 0.75, 3.04], "O28": [4.24, 9.07, 6.22], "O29": [2.21, -0.26, 6.39], "O30": [0.73, 4.78, 10.64], "O31": [10.18, 0.69, 7.74], "O32": [8.98, 3.09, 8.54], "O33": [6.59, 1.6, 3.68], "O34": [6.72, 6.08, 1.84], "O35": [3.02, 1.63, 8.25], "O36": [5.17, 6.5, 6.67], "O37": [0.28, 1.32, 3.95], "O38": [4.67, 1.36, 5.63], "O39": [7.97, 6.03, 4.22], "O40": [9.54, 6.23, 1.57], "O41": [0.48, 0.4, 1.63], "O42": [7.64, 8.59, 0.93], "O43": [5.81, 3.66, 4.88], "O44": [5.17, 2.55, 1.91], "O45": [4.93, 7.05, 0.31], "O46": [6.6, 2.84, 7.31], "O47": [5.47, 1.95, 9.53], "O48": [8.61, 4.67, 10.46], "O49": [2.73, 6.84, 10.25], "O50": [7.82, 0.35, 8.64], "O51": [9.52, 8.58, 3.3], "O52": [3.47, 4.07, 9.98], "O53": [8.45, 3.22, 2.33], "O54": [2.49, 6.27, 7.48], "O55": [9.6, 10.63, 10.35], "O56": [7.67, 5.95, 6.82], "O57": [8.22, 11.07, 2.39], "O58": [10.66, 5.15, 7.08], "O59": [10.64, 6.65, 9.26], "O60": [1.75, 9.07, 8.59], "O61": [0.66, 3.79, 2.19], "O62": [6.53, 8.31, 3.24], "O63": [2.26, 9.52, 0.71], "O64": [1.62, 0.42, 9.66], "O65": [8.85, 3.56, 5.44], "O66": [9.93, 10.46, 5.32], "O67": [9.52, 8.97, 8.14], "O68": [0.2, 5.81, 4.02], "O69": [4.99, 6.31, 4.19], "Sn70": [1.95, 5.13, 3.09], "Sn71": [6.92, 5.88, 10.75], "Sn72": [9.34, 5.52, 5.63], "Sn73": [7.15, 1.9, 1.73], "Sn74": [8.64, 10.34, 6.86], "Sn75": [3.64, 7.3, 5.5], "Sn76": [6.51, 9.97, 2.09], "Sn77": [0.96, 10.14, 10.61], "Sn78": [3.13, 9.88, 2.65], "Sn79": [7.07, 3.28, 9.33], "Sn80": [10.19, 4.69, 9.04], "Sn81": [4.15, 3.81, 0.77], "Sn82": [4.93, 7.07, 2.36], "Sn83": [4.71, 2.22, 7.49], "Sn84": [6.59, 7.56, 7.84], "Sn85": [0.79, 0.98, 5.91], "Sn86": [2.92, 10.64, 7.94], "Sn87": [4.02, 8.39, 10.51], "Sn88": [3.98, 5.65, 8.75], "Sn89": [5.54, 10.44, 5.61], "Sn90": [6.33, 5.49, 5.34], "Sn91": [4.56, 2.13, 3.8], "Sn92": [0.55, 7.86, 4.03], "Sn93": [9.67, 4.19, 1.18], "Sn94": [8.71, 8.8, 10.06], "Sn95": [9.99, 10.62, 3.24], "Sn96": [6.08, -0.03, 9.67], "Sn97": [1.54, 1.96, 2.46], "Sn98": [2.0, 2.49, 9.81], "Sn99": [9.46, 1.25, 9.55], "Sn100": [8.16, 7.27, 2.6], "Sn101": [7.34, 2.36, 5.42], "Sn102": [0.69, 6.99, 0.25], "Sn103": [2.0, 4.42, 6.6], "Sn104": [0.64, 7.77, 7.4], "F105": [1.23, 9.69, 3.37]}}, "gap_in_hse06_ev": 2.41, "gap_in_r2scan_ev": 1.31, "levels": [{"charges": "+1/0", "above_valence_edge_in_hse06_ev": null, "below_conduction_edge_in_hse06_ev": null, "notes_on_hse06": ["Here there is no value, as a carrier is spread over the cell at charge 0."]}, {"charges": "0/−1", "above_valence_edge_in_hse06_ev": null, "below_conduction_edge_in_hse06_ev": null, "notes_on_hse06": ["Here there is no value, as a carrier is spread over the cell at charge 0 and −1."]}], "states_in_hse06": [{"charge": "+1", "unpaired_electrons": 0, "lowest_of_the_charges_tried_at_fermi_levels": "throughout the gap", "formation_energy_in_hse06_ev": -3.37, "formation_energy_in_r2scan_ev": -2.47, "correction_included_in_hse06_ev": 0.13, "bonds_of_the_added_F": "Sn at 2.15, Sn at 2.23, Sn at 2.33 Å", "other_minima": [{"uncorrected_energy_over_this_in_hse06_ev": 0.22, "unpaired_electrons": 0}], "unpaired_electrons_tried_in_either_method": [0], "starts": {"HSE06": 2, "r²SCAN": 6}, "largest_force_ev_per_angstrom": 0.024, "relaxed_positions_of_atoms_that_moved_over_0.15_angstrom": {"Sn78": [3.32, 9.93, 2.59]}}, {"charge": "0", "unpaired_electrons": 1, "carriers": "some spread over the cell", "bonds_of_the_added_F": "Sn at 2.15, Sn at 2.23, Sn at 2.34 Å", "atoms_with_most_spin": [{"atom": "Sn84", "spin": 0.02, "from_the_added_atom_angstrom": 7.1, "bonds": "O at 2.05, O at 2.05, O at 2.07, O at 2.14, O at 2.18, O at 2.27 Å"}], "other_minima": [{"uncorrected_energy_over_this_in_hse06_ev": 0.19, "unpaired_electrons": 1}], "unpaired_electrons_tried_in_either_method": [1], "starts": {"HSE06": 4, "r²SCAN": 11}, "largest_force_ev_per_angstrom": 0.022, "relaxed_positions_of_atoms_that_moved_over_0.15_angstrom": {"Sn78": [3.31, 9.93, 2.6]}}, {"charge": "−1", "unpaired_electrons": 0, "carriers": "some spread over the cell", "bonds_of_the_added_F": "Sn at 2.14, Sn at 2.23, Sn at 2.34 Å", "unpaired_electrons_tried_in_either_method": [0, 2], "starts": {"HSE06": 1, "r²SCAN": 17}, "largest_force_ev_per_angstrom": 0.014, "relaxed_positions_of_atoms_that_moved_over_0.15_angstrom": {"Sn78": [3.31, 9.93, 2.6]}}]}